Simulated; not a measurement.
{"formula": "Rh2Si", "space_group": "Pnma", "property": "relaxed structure and ground state", "method": {"name": "B3LYP", "program": "dft", "in_general": "The crystal is relaxed with density functional theory in a plane-wave PAW code, using B3LYP, a hybrid functional that was fitted to molecules, with a fifth of exact exchange, with spin. DFT starts from a learned potential's guess (PET-MAD or PET-OMat) where that lies near the starting structure, and from the starting structure too where the guess goes far. A few collinear magnetic orders are tried wherever a moment survives, and the relaxation keeps the starting symmetry unless such an order lowers it. All this is at 0 K, for perfectly ordered crystals, without zero-point energy, spin–orbit coupling, a Hubbard U or long-range dispersion forces. Here r²SCAN relaxes each crystal first and searches its magnetic orders. B3LYP then relaxes it again on a coarser k-mesh, and its energy is corrected to the usual mesh by the change that r²SCAN shows between the two. In HSE06, where we tested it, that leaves an error of about 2 meV per atom in an insulator, and up to 20 in a metal. Where both functionals give a crystal no moments and a gap of over 0.15 eV, and r²SCAN shows that the coarser mesh displaces its structure, that is corrected in the same way."}, "notes": ["B3LYP began from r²SCAN's result, and ran on a coarser k-mesh. Its energy is corrected to the usual mesh by the change that r²SCAN shows between the two, which in a metal leaves it uncertain by 5 to 20 meV per atom."], "values": {"volume_Å3_per_atom": 13.64, "density_g_per_cm3": 9.49, "formation_energy_eV_per_atom": -0.754, "band_gap_eV": 0.0, "magnetic_order": "ferromagnetic", "net_spin_moment_μB_per_formula_unit": 0.31, "largest_atomic_spin_moment_μB": 0.2}, "structure": {"cell": {"a": 5.64, "b": 3.973, "c": 7.304}, "sites": [["Rh", "4c", 0.0253, 0.25, 0.1883], ["Rh", "4c", 0.1523, 0.25, 0.5735], ["Si", "4c", 0.2305, 0.25, 0.8953]], "relaxed_in": "B3LYP", "starting_structure": "a calculated one from the Materials Project", "before_relaxation": {"space_group": "Pnma", "cell": {"a": 5.457, "b": 3.926, "c": 7.376}, "sites": [["Rh", "4c", 0.027, 0.25, 0.1964], ["Rh", "4c", 0.159, 0.25, 0.5699], ["Si", "4c", 0.2232, 0.25, 0.8937]]}}, "notes_on_the_results": {"notes": ["Relaxed Rh₂Si: space group Pnma, 12 atoms in the primitive cell, 13.64 Å³ per atom, 9.49 g/cm³", "Neighbours: Rh1 has 5 Si (1 at 2.43, 2 at 2.53 and 2 at 2.85 Å) and 8 Rh at 2.82 to 2.96 Å. Rh2 has 4 Si (2 at 2.39 and 2 at 2.47 Å) and 8 Rh (4 at 2.82, 3 at 2.84 and 1 at 2.90 Å). Si has 9 Rh (7 at 2.39 to 2.53 and 2 at 2.85 Å). The shortest Si–Si distance is 3.53 Å.", "Formation energy: −0.754 eV per atom, from fcc Rh (space group Fm-3m) and Si (space group Fd-3m).", "Magnetism: ferromagnetic, with a net moment of 0.31 μB per formula unit (μ₀M = 0.089 T). The moments within atomic spheres, whose radii are about 0.4 of each atom's shortest bond and so grow with it, are Rh1 0.20, Rh2 0.16 μB. r²SCAN gives smaller moments or none. These came from a start with parallel high spins in B3LYP, which ended 2 meV per atom below its run from r²SCAN's state, before any atom moved. Opposed spins of that size weren't tried, so they may lie lower.", "r²SCAN had relaxed the crystal to 13.13 Å³ per atom.", "Band gap (B3LYP): none, so it is a metal."]}, "run_times": {"this_calculation": ["r²SCAN single point, 14 runs (12 atoms): from 7 s (108 k-points) to 20 s (540 k-points) on 4 vCPUs (AMD EPYC), summing to 3.2 min.", "r²SCAN single point, 3 runs (12 atoms, spin-polarised): from 6 s (210 k-points, light settings) to 12 s (540 k-points) on 16 vCPUs (AMD EPYC), summing to 30 s.", "r²SCAN relaxation (12 atoms, 240 k-points, 7 steps): 7 s on 16 vCPUs (AMD EPYC).", "B3LYP single point, 3 runs (12 atoms, 108 k-points): from 1.8 min to 4.5 min (spin-polarised) on 16 vCPUs (AMD EPYC), summing to 9.4 min.", "B3LYP relaxation, 2 runs (12 atoms, 108 k-points, 7 steps): 6.3 min and 18 min (spin-polarised) on 16 vCPUs (AMD EPYC).", "Together these used 9.3 vCPU-hours."]}}